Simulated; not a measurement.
{"formula": "BaRuO3", "space_group": "P6_3/mmc", "property": "vacancy", "of": {"defect": "Ru vacancy", "charge": 0}, "method": {"name": "r²SCAN supercell, relaxed in a fixed cell", "program": "dft", "known_error": "In 25 pure metals the vacancy's energy was 0.3 eV from the measured one on average and up to 1.1 eV off; no alloy or metallic compound was checked, and of magnetic compounds only two oxides, whose O vacancies were 0.3 and 0.9 eV too high."}, "notes": ["It is in an antiferromagnetic supercell of 60 atoms that repeats every 9.5 Å.", "In the compound the chemical potential of Ru is at most its element's, and wherever it is lower, the vacancy costs less by as much.", "The remaining notes are on the crystal's structure and ground state.", "Without a U, r²SCAN can turn an insulating oxide or halide with moments into a metal.", "r²SCAN can give a metal moments that are too large, or that the real one lacks, and can choose the wrong order."], "caution": "The crystal's structure or ground state is in some doubt; see the notes after the results.", "structure": {"cell": {"a": 5.748, "c": 9.54}, "sites": [["Ba", "2a", 0, 0, 0], ["Ba", "2c", "1/3", "2/3", 0.25], ["Ru", "4f", "1/3", "2/3", 0.6152], ["O", "6g", 0.5, 0, 0], ["O", "6h", 0.821, 0.642, 0.25]], "relaxed_in": "r²SCAN", "starting_structure": "a calculated one from the Materials Project"}, "values": {"formation_energy_with_its_atom_put_in_its_element_eV": 1.26, "the_same_with_no_atom_moved_eV": 4.7, "element_as": "hcp Ru (space group P6_3/mmc)", "change_of_net_moment_muB": 2.1}, "ground_state": {"method": "r²SCAN", "program": "dft", "energy_above_hull_meV_per_atom": 0, "magnetic_order": "antiferromagnetic"}, "notes_on_the_results": {"notes": ["Relaxing moves the nearest atoms: 6 O by 0.20 Å outwards on average.", "A learned potential (PET-OMat) gave DFT its first guess, and found no other low minimum by pushing the atoms around this vacancy.", "The remaining notes are on the crystal's structure and ground state.", "The Ru ions lie on a symmetry axis and, by a rough count from the net moment, may have their d level partly filled, and no run started from a Jahn–Teller distortion that alternates from ion to ion. So r²SCAN could have missed a gap that needs such a distortion, or an order of the orbitals or charges.", "The ground state leaves out spin–orbit coupling, which is strong on Ru, and can change or remove the moments, and with them the order and any gap."]}, "run_times": {"this_property": ["The learned potential PET-OMat, relaxations of a supercell with a vacancy (59 atoms, 1 defect position): 44 s on 16 vCPUs (AMD EPYC).", "r²SCAN relaxation in a fixed cell, 2 runs (3×3×3 k-mesh, spin-polarised): 4.4 min (60 atoms, 4 steps) and 14 min (59 atoms, 9 steps) on 16 vCPUs.", "r²SCAN single point, 3 runs (spin-polarised): from 72 s (20 atoms, 648 k-points) to 12 min (59 atoms, 6×6×6 k-mesh) on 16 vCPUs, summing to 15 min.", "r²SCAN single point (20 atoms, 81 k-points, spin-polarised): 48 s on 4 vCPUs (AMD EPYC).", "Together these used 9.2 vCPU-hours.", "Its runs, timed or not, include those on the perfect crystal, but not any shared ones behind its element's energy."]}}